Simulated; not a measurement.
{"formula": "TiTaO4", "space_group": "Cmmm", "property": "surface energy and work function", "of": {"face": "(1 1 0)", "terminations": ["O, with Ti at 0.93 Å beneath it as cut", "O, with Ta at 0.92 Å beneath it as cut"]}, "method": {"name": "r²SCAN on a slab", "program": "dft", "known_error": "In our r²SCAN tests on four faces of Fe and Ni, work functions were 0.25 to 1.0 eV too low, and Fe's mean surface energy matched measurement; other magnets' are untested."}, "notes": ["The slab was started in the crystal's magnetic order, and no other was tried at the face.", "The surface stress is rough: in our test on one face of a metal, it went from 0.8 to 1.9 N/m with the mesh and the thickness.", "The moments are sizes, for each element's outermost atoms, however deep those lie. Each is within a sphere whose radius is about 0.4 of its atom's shortest bond, so a change in that bond at the face changes the value by that alone.", "The cut breaks 7.0 Ta–O (1.99 Å) and 7.0 Ti–O (2.05 Å) bonds per nm², for the two new faces together.", "The slab's two sides differ, so its energy and stress are their means, and any pair of numbers is in the order of the terminations.", "The slab's atoms weren't shaken in DFT, so any distortion that orders the orbitals at the face may have been missed. In our tests with a U on six faces whose ions have a choice of orbitals, shaking lowered two surface energies, by 12 and 23%.", "The slab is bare and stoichiometric. A learned potential (PET-OMat) chose its cut and starting positions, from which r²SCAN relaxed it, with its middle held. A reconstruction may have been missed, and no other thickness was tried.", "The values leave out spin–orbit coupling.", "The remaining notes are on the crystal's structure and ground state.", "Without a U, r²SCAN can turn an insulating oxide or halide with moments into a metal.", "r²SCAN can give a metal moments that are too large, or that the real one lacks, and can choose the wrong order."], "caution": "Some of these results are doubtful; see the notes after them.", "values": {"mean_surface_energy_J_per_m2": 1.25, "work_function_eV": [4.57, 3.79], "mean_tensile_surface_stress_averaged_over_directions_N_per_m": 0.9, "outer_atoms_move_out_from_slab_middle_A": [{"O": -0.01}, {"O": 0.14}], "moment_within_spheres_of_topmost_atoms_μB": [{"Ti": 0.11}, {"Ti": 0.71}], "their_moment_within_spheres_in_the_crystal_μB": [{"Ti": 0.49}, {"Ti": 0.49}]}, "structure": {"cell": {"a": 6.589, "b": 6.741, "c": 3.033}, "sites": [["Ti", "2a", 0, 0, 0], ["Ta", "2c", 0.5, 0, 0.5], ["O", "4h", 0.1976, 0, 0.5], ["O", "4i", 0, 0.3042, 0]], "relaxed_in": "r²SCAN", "starting_structure": "a calculated one from the Alexandria database", "slab": {"atoms": 18, "thickness_A": 14.1, "surface_cell": {"a": 3.03, "b": 4.71, "gamma": 90.0}}}, "ground_state": {"method": "r²SCAN", "program": "dft", "energy_above_hull_meV_per_atom": 30, "magnetic_order": "ferromagnetic"}, "notes_on_the_results": {"notes": ["In r²SCAN+U (U = 1.4 eV on Ti) the crystal has a gap of 0.24 eV. Here it's relaxed and cut without the U, which our slabs keep only for closed shells, or for magnets with a clear gap. The slab's d or f electrons may still have settled in other orbitals than the crystal's, which isn't checked directly.", "The remaining notes are on the crystal's structure and ground state.", "The crystal lies 30 meV per atom above another structure of this formula, one from the Materials Project in space group I4_1md."]}, "run_times": {"this_property": ["The learned potential PET-OMat, first guess at the structure, which DFT may not use (6 atoms): 7 s on 4 vCPUs (Intel Xeon).", "The learned potential PET-OMat, screening and relaxations of candidate slabs, 3 runs (at most 96 atoms): from 50 s (1 face) to 5.5 min (13 faces) on 16 vCPUs (AMD EPYC), summing to 7.2 min.", "r²SCAN relaxation in a fixed cell, 3 runs (spin-polarised, cell with vacuum): from 50 s (24 atoms, 72 k-points, 7 steps) to 1.8 min (24 atoms, 72 k-points, 10 steps) on 16 vCPUs (AMD EPYC), summing to 3.5 min.", "r²SCAN single point, 6 runs (spin-polarised): from 18 s (6 atoms, 3,024 k-points) to 61 s (18 atoms, 216 k-points, cell with vacuum) on 16 vCPUs (AMD EPYC), summing to 3.5 min.", "Together these used 3.8 vCPU-hours.", "These runs were for 3 cuts of its faces together."]}}